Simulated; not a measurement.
{"material": "amorphous Al₈₆La₈Y₆ oxynitride with 30% N", "nominal_atomic_percent": {"Al": 37.32, "La": 3.47, "N": 16.98, "O": 39.62, "Y": 2.6}, "how_its_cells_were_made": "The learned potential PET-MAD-S 1.6 cooled 6 melts of about 99 atoms (starting temperature 3400 to 3700 K) at 74 to 82 K/ps, with its pressure corrected to DFT's, to 45% of their starting temperature, and then to 300 K in a few ps. VASP, in r²SCAN+rVV10 without spin, then relaxed each glass's atoms and volume at 0 K. Springs kept the hot anions from pairing. So fast a quench leaves more disorder than a real glass has, and the composition may really crystallise or unmix.", "cell": "Number 4 of 6. One cell's values scatter about the glass's.", "atoms_in_the_cell": {"Al": 37, "La": 4, "N": 17, "O": 39, "Y": 2}, "structure": {"method": "A learned potential's quench, last relaxed in r²SCAN+rVV10 by our DFT code.", "cubic_cell_side_angstrom": 10.715, "positions_angstrom": {"Al": [[7.19, 0.26, 5.04], [2.73, 2.09, 0.43], [1.61, 8.72, 6.66], [7.28, 8.14, 5.17], [5.83, 4.82, 4.71], [4.05, 0.76, 9.39], [1.81, 9.85, 0.21], [2.95, 2.54, 3.59], [6.33, 2.14, 0.07], [2.45, 0.87, 6.24], [5.39, 10.21, 7.06], [6.92, 6.23, 2.27], [6.03, 1.61, 3.12], [10.32, 2.25, 7.1], [10.19, 5.94, 2.05], [8.63, 8.79, 3.1], [4.41, 7.46, 6.4], [8.34, 3.11, 5.36], [9.93, 10.35, 5.23], [6.78, 5.32, 10.07], [5.84, 9.23, 2.64], [2.67, 7.59, 9.23], [4.35, 9.61, 4.74], [4.05, 5.47, 8.65], [1.25, 5.83, 7.42], [0.4, 3.38, 2.0], [0.9, 0.51, 8.72], [10.12, 7.34, 5.09], [3.52, 4.5, 5.77], [0.62, 8.14, 2.16], [1.23, 0.55, 2.98], [8.79, 1.16, 2.88], [2.53, 3.03, 8.2], [0.63, 4.41, 4.8], [8.1, 3.47, 1.51], [8.25, 1.2, 7.89], [1.26, 4.86, 10.1]], "La": [[9.0, 0.28, 10.64], [6.23, 8.41, 9.81], [8.61, 5.25, 7.41], [3.72, 6.77, 1.98]], "N": [[5.74, 8.66, 6.07], [1.26, 9.81, 1.94], [2.35, 3.95, 4.56], [7.03, 7.84, 3.2], [2.8, 4.75, 7.46], [7.69, 1.85, 4.24], [2.34, 0.66, 10.04], [7.17, 1.82, 1.66], [8.16, 2.95, 7.22], [5.7, 4.82, 8.69], [5.76, 10.63, 3.87], [1.82, 2.2, 2.06], [9.97, 7.5, 3.28], [1.42, 2.05, 7.24], [1.31, 7.56, 8.02], [9.95, 1.4, 8.82], [8.36, 9.59, 4.79]], "O": [[0.21, 8.88, 5.59], [4.57, 2.5, 3.04], [7.5, 4.68, 5.18], [2.31, 0.95, 4.41], [2.22, 3.37, 9.96], [6.8, 0.54, 6.8], [8.39, 5.22, 1.94], [0.2, 5.16, 8.69], [5.01, 3.53, 5.65], [6.12, 6.4, 0.63], [4.08, 0.13, 6.08], [2.96, 8.52, 10.63], [7.01, 1.38, 9.32], [10.62, 4.57, 3.23], [8.75, 10.23, 2.13], [8.31, 9.22, 9.37], [10.38, 7.33, 0.75], [2.77, 5.92, 9.97], [4.15, 7.24, 8.2], [0.39, 5.94, 5.81], [1.63, 6.69, 2.32], [0.37, 9.72, 9.81], [8.57, 7.14, 5.96], [3.07, 8.4, 5.72], [8.07, 6.36, 9.38], [5.94, 9.46, 0.94], [4.9, 10.11, 8.72], [0.3, 4.68, 0.8], [4.57, 1.86, 0.05], [4.24, 8.6, 3.24], [10.38, 0.69, 3.83], [4.61, 5.96, 5.52], [10.13, 3.42, 5.66], [9.48, 0.77, 6.44], [7.22, 3.76, 0.0], [5.65, 5.3, 3.05], [1.71, 10.31, 7.31], [9.61, 2.47, 1.81], [4.0, 2.01, 8.13]], "Y": [[9.96, 7.8, 9.45], [5.92, 2.91, 7.54]]}}, "density": {"method": "The volume that VASP's r²SCAN+rVV10 gave after the learned potential's quench.", "known_error": "It was 4% from the measured density (root mean square) in 45 oxide glasses and dense films.", "g_per_cm3": 3.5}, "thermal_conductivity": {"method": "Calculated by the harmonic theory of Allen and Feldman, in r²SCAN+rVV10 without spin, by our plane-wave PAW DFT code. That relaxed the cell's atoms again at its volume, to 0.003 eV/Å, and found its force constants by perturbation theory, at 500 eV and Γ. They were interpolated to 4×4×4 wavevectors, with the long-ranged forces of the Born charges. A mode's diffusivity sums its couplings to the others by the heat flux, and we gave that sum's delta function a Gaussian's standard deviation of 1.5 meV, which is four spacings of the lower half of the modes. The modes have Bose–Einstein statistics, and the structure is frozen at every temperature. Anharmonicity, the long free paths of sound waves, any electrons' heat and a film's interfaces are left out.", "known_error": "It usually reads low, and it failed its check on films. For about 55 bulk oxide glasses at room temperature, it gave a median 0.8 of the measured value, and 0.65 to 1.1 for eight in ten. About a quarter of those were measured as diffusivities, which we multiplied by our own heat capacities. For 19 oxide and nitride films the median was 0.8 too, but that range was 0.5 to 1.6, and it predicted the changes between one laboratory's films no better than assuming none. In–Zn and In–Ga–Zn oxides read 0.45 to 0.75, and no oxide of Hf or Zr could be checked. Other temperatures are nearly unchecked, and the cold values can be much lower still, as Si₃N₄'s was at 100 K.", "at_300_k_w_per_m_k": 1.1, "along_x_y_and_z_at_300_k_w_per_m_k": [1.14, 1.12, 1.02], "by_temperature_w_per_m_k": {"100 K": 0.434, "150 K": 0.677, "200 K": 0.861, "250 K": 0.996, "300 K": 1.1, "400 K": 1.22, "500 K": 1.3, "600 K": 1.34}}, "dielectric_response": {"method": "Perturbation theory in r²SCAN+rVV10 by our DFT code, on a shifted 2×2×2 mesh, with the ions' part from the harmonic modes at Γ. One soft mode can dominate that part in a cell.", "known_error": "These weren't themselves checked against measurements. In 356 oxide cells both constants were a median 2% above those of a method in VASP, whose static constant erred by about 25% against measured oxides. That one was 1.6 to 1.8 times too high for five of nine films with much La or Zr, and only 0.4 to 0.6 of the four highest measured constants, those of Nb₂O₅, SrTa₂O₆, LaLuO₃ and a bismuth borate.", "electronic_dielectric_constant": 3.4, "static_dielectric_constant": 10.2, "mean_born_charges_e": {"Al": 2.62, "La": 3.9, "N": -2.32, "O": -2.06, "Y": 3.51}}, "run_times": ["r²SCAN+rVV10 relaxation, perturbation theory with a field and Allen–Feldman sums in our DFT code (99 atoms): 390 s on 16 vCPUs (AMD EPYC)."]}